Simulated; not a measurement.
{"formula": "PdS6Br2", "space_group": "P-1", "property": "band gap", "method": {"name": "HSE06, without phonons or spin–orbit coupling, but for the values that name the coupling", "program": "dft", "known_error": "In our tests on nine compounds of Pd, Pt or Ir without moments, none an oxide, fluoride or chloride, HSE06 missed the measured gap by 0.3 eV on average, either way."}, "notes": ["Coordinates of k are in the reciprocal axes of the conventional cell."], "values": {"band_gap_eV": 2.05, "gap_type": "direct", "valence_top_at": "zone-boundary point k = (0.5, 0.5, 0.5)", "conduction_bottom_at": "zone-boundary point k = (0.5, 0.5, 0.5)", "least_direct_gap_eV": 2.05, "band_gap_with_spin_orbit_eV": 2.05}, "structure": {"cell": {"a": 4.262, "b": 7.251, "c": 7.703, "alpha": 64.25, "beta": 85.54, "gamma": 82.88}, "sites": [["Pd", "1a", 0, 0, 0], ["S", "2i", 0.0601, 0.513, 0.7399], ["S", "2i", 0.1373, 0.2373, 0.4902], ["S", "2i", 0.1429, 0.7264, 0.2859], ["Br", "2i", 0.4073, 0.832, 0.8572]], "relaxed_in": "r²SCAN+rVV10", "starting_structure": "a calculated one, made by putting other elements into a structure from the Materials Project or the Crystallography Open Database and relaxing it with the learned potential PET-OMat"}, "ground_state": {"method": "r²SCAN+rVV10", "program": "dft", "energy_above_hull_meV_per_atom": 10, "band_gap_eV": 1.19, "magnetic_order": "none"}, "notes_on_the_results": {"notes": ["Spin–orbit coupling doesn't change the gap in r²SCAN on this structure, and so is taken not to change HSE06's."]}, "run_times": {"this_property": ["HSE06 single point with band energies (9 atoms, 84 k-points, bands at 8 k-points): 24 s on 16 vCPUs (Intel Xeon).", "r²SCAN single point (9 atoms, 48 k-points): 8 s on 4 vCPUs (Intel Xeon).", "r²SCAN single point (9 atoms, 180 k-points): 10 s on 16 vCPUs (Intel Xeon).", "r²SCAN single point with band energies (9 atoms, 48 k-points, bands at 186 k-points): 7 s on 16 vCPUs (Intel Xeon).", "r²SCAN single point with band energies, 3 runs (9 atoms, 48 k-points): from 8 s (bands at 15 k-points) to 12 s (bands at 39 k-points) on 4 vCPUs (Intel Xeon), summing to 29 s.", "r²SCAN+SOC single point with band energies (9 atoms, 48 k-points, with a search for the band edges over many further k-points): 10 s on 16 vCPUs (Intel Xeon).", "Together these used 16 vCPU-minutes.", "Of these, the runs added for a study of the band edges with spin–orbit coupling (methods run: r²SCAN, r²SCAN+SOC) used 9.7 vCPU-minutes.", "A calculation may also rest on runs that weren't added for it."]}}